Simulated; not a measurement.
{"formula": "C18H15AgN4O4", "space_group": "P-1", "property": "band gap under pressure", "method": {"name": "r²SCAN+rVV10, from cells of slightly less and more volume with the shape and atoms relaxed, at 0 K", "program": "dft", "known_error": "In our tests of r²SCAN on nine mostly stiff crystals without moments, the gap's dE/d ln V was on average 1.0 eV from the measured one and its dE/dP 7 meV per GPa, though a soft crystal's error per GPa can be many times that."}, "notes": ["Its molecules, chains or layers are only weakly bound to one another, so the modulus, and any slope per GPa, is rough.", "The remaining notes are on the crystal's structure and ground state.", "r²SCAN+rVV10 puts Cu's and Ag's filled d levels too high, so such a compound's gap is typically 0.6 to 1.1 eV too narrow, and can close."], "caution": "Some of these results are doubtful; see the notes after them.", "values": {"gap_slope_with_pressure_meV_per_GPa": -281, "gap_slope_with_log_volume_eV": 3.37, "least_direct_gap_slope_with_log_volume_eV": 3.12, "hydrostatic_bulk_modulus_GPa": 12.0}, "structure": {"cell": {"a": 6.231, "b": 7.929, "c": 8.478, "alpha": 75.49, "beta": 82.1, "gamma": 90.38}, "sites": [["Ag", "1a", 0, 0, 0], ["C", "2i", 0.1584, 0.2018, 0.272], ["C", "2i", 0.2019, 0.2992, 0.1093], ["C", "2i", 0.2282, 0.4146, 0.6608], ["C", "2i", 0.3114, 0.7256, 0.1601], ["C", "2i", 0.3057, 0.0826, 0.3422], ["C", "2i", 0.3992, 0.2745, 0.0209], ["C", "2i", 0.4068, 0.4802, 0.7401], ["C", "2i", 0.4514, 0.843, 0.9084], ["C", "2i", 0.4975, 0.9418, 0.7461], ["O", "2i", 0.156, 0.5406, 0.5551], ["O", "2i", 0.1654, 0.261, 0.6978], ["N", "2i", 0.2712, 0.8386, 0.0252], ["N", "2i", 0.4938, 0.3469, 0.8609], ["H", "1g", 0, 0.5, 0.5], ["H", "2i", 0.0082, 0.219, 0.3462], ["H", "2i", 0.0863, 0.3886, 0.0542], ["H", "2i", 0.2048, 0.6939, 0.2759], ["H", "2i", 0.2626, 0.007, 0.4683], ["H", "2i", 0.342, 0.582, 0.7972], ["H", "2i", 0.3849, 0.0368, 0.695], ["H", "2i", 0.4607, 0.4576, 0.3552]], "relaxed_in": "r²SCAN+rVV10", "starting_structure": "a measured one from the Crystallography Open Database"}, "ground_state": {"method": "r²SCAN+rVV10", "program": "dft", "energy_above_hull_meV_per_atom": 202, "band_gap_eV": 3.25, "magnetic_order": "none"}, "notes_on_the_results": {"notes": ["With 2% less and more volume (steps of 0.02 in ln V), and the shape and atoms relaxed, the pressure changes by +0.27 and −0.21 GPa, which is a bulk modulus of 12.0 GPa. Each 1% of volume changes a by 0.29%, b by 0.38% and c by 0.27%, and the angles too.", "The r²SCAN+rVV10 gap changes by −65 meV when squeezed and by +70 meV when stretched, so dE/d ln V is 3.37 eV and dE/dP is −280.9 meV per GPa.", "The least direct gap changes by −60 meV when squeezed and by +65 meV when stretched, so its dE/d ln V is 3.12 eV and its dE/dP is −259.9 meV per GPa.", "Its elastic constants didn't settle whether the structure is mechanically stable, and these results are for it with its symmetry kept.", "The remaining notes are on the crystal's structure and ground state.", "Its volume ends 6% smaller than in the measured structure from which it began. The calculation leaves out thermal and zero-point expansion."]}, "run_times": {"this_property": ["r²SCAN+rVV10 relaxation in a fixed cell, 11 runs (42 atoms, 96 k-points): from 19 s (1 step) to 2.3 min (8 steps) on 16 vCPUs (AMD EPYC), summing to 11 min.", "r²SCAN+rVV10 single point with band energies, 3 runs (42 atoms, 24 k-points): from 10 s (bands at 56 k-points) to 13 s (bands at 52 k-points) on 16 vCPUs (AMD EPYC), summing to 35 s.", "Together these used 3.0 vCPU-hours."]}}